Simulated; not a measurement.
{"material": "amorphous Sn₅₄Zr₂₉Zn₁₀Ga₇ oxide", "family": "amorphous oxide semiconductors", "design": {"base": "Sn", "second": "Zr", "second_percent": 29, "third": "Zn", "third_percent": 10, "fourth": "Ga", "fourth_percent": 7}, "nominal_atomic_percent": {"Ga": 2.44, "O": 65.1, "Sn": 18.85, "Zn": 3.49, "Zr": 10.12}, "method": "One cell of this glass, which learned potentials quenched from the melt and DFT then relaxed. One cell's values scatter about the glass's. Springs kept the hot anions from pairing. So fast a quench leaves more disorder than a real glass has, and the composition may really crystallise or unmix. VASP then calculated the cells in r²SCAN+rVV10 at one k-point, without spin. A cell counts as relaxed if no force is over 0.15 eV/Å. A learned potential proposes how the ions follow a strain or a field, and directions in which it slides are pinned. That can leave one cell's modulus a fifth too high. The moduli are Voigt's averages, an upper bound. Neighbours are counted within 1.32 times the cation's usual distance to its three nearest anions, and their means are over the cations. The mean bond length averages each kind of bond's median. The formation energy is from the elements' crystals and molecules, whose runs had their own cutoff and k-meshes, with no correction. The electrons' responses are plain r²SCAN's. ε∞ is from our DFT code, by perturbation theory on a 3×3×3 mesh, with the cells as VASP had relaxed them. The ions' part of κ is VASP's, with Born charges from a finite field at one k-point. The spectrum is VASP's, of independent electrons on a 3×3×3 mesh, with the empty bands raised by HSE06's shift. Tauc's line is fitted where α is 30,000 to 200,000 per cm, and no gap is given where it ends well below the cells' lowest transitions. The index is at 633 nm, from our DFT code's ε∞, with that spectrum's dispersion.", "check_against_measurements": {"summary": "Against measurements on dense films and bulk glasses of oxides and oxynitrides, this method's mean error, and its root-mean-square error in a change, were: density 1% low and 5% (45 cases); Young's modulus 18% low and 21% (29 cases); index 1% high and 3% (34 cases); dielectric constant κ 3% low and 37% (76 cases); Tauc gap 13% low and 23% (31 cases, and 1 with no value). Over amorphous materials of all sorts, they were 1% high and 2% for 50 bond lengths, and 1% high and 13% for 53 coordination numbers. No formation energy or thermal conductivity was compared. Those cases had ε∞ from VASP's finite field at one k-point, so the index and κ with our DFT code's ε∞ haven't been compared with measurements.", "properties": {"density": {"bar": "met", "least_change_taken_as_resolved": "12%"}, "Young's modulus": {"bar": "missed, with an error in a change of 21% (23% among films), against a bar of 11% and 64% for predicting no change", "least_change_taken_as_resolved": "26%"}, "refractive index": {"bar": "missed, with an error in a change of 4.1% among films, against a bar of 3.5% and 19% for predicting no change", "least_change_taken_as_resolved": "7%"}, "dielectric constant κ": {"bar": "missed, with an error in a change of 37% (45% among films), against a bar of 15% and 90% for predicting no change", "least_change_taken_as_resolved": "57%"}, "mean bond length": {"bar": "missed, with an error in a change of 2.7% among films, against a bar of 2% and 22% for predicting no change", "least_change_taken_as_resolved": "4%"}, "mean coordination number": {"bar": "missed, with an error in a change of 13% (15% among films), against a bar of 10% and 69% for predicting no change", "least_change_taken_as_resolved": "17%"}}}, "atoms_in_the_cell": {"Ga": 2, "O": 65, "Sn": 19, "Zn": 4, "Zr": 10}, "density_g_per_cm3": 5.751, "youngs_modulus_gpa": 110.902, "mean_coordination": 5.486, "mean_bond_length_angstrom": 2.053, "formation_energy_ev_per_atom": -2.274, "static_dielectric_constant": 14.287, "refractive_index": 2.068, "bulk_modulus_gpa": 102.464, "shear_modulus_gpa": 42.021, "electronic_dielectric_constant": 4.117, "hse06_gap_between_levels_at_gamma_ev": 3.155, "failures": [], "structure_from_the_learned_potential": {"cubic_cell_side_angstrom": 11.013, "positions_angstrom": {"Ga": [[2.444, 3.136, 4.951], [5.357, 7.46, 5.294]], "O": [[1.801, 5.399, 10.927], [10.155, 4.103, 0.986], [9.513, 3.081, 3.342], [5.825, 1.854, 9.686], [4.903, 6.895, 6.976], [1.026, 7.383, 9.294], [9.801, 5.982, 2.891], [7.484, 7.992, 8.93], [8.259, 3.042, 9.197], [10.861, 2.138, 7.05], [10.637, 0.854, 4.209], [8.271, 2.004, 0.872], [3.786, 7.272, 4.279], [2.565, 2.236, 6.571], [10.036, 1.025, 9.395], [10.001, 9.261, 10.357], [10.141, 9.387, 6.324], [6.529, 2.933, 6.907], [4.702, 9.191, 8.544], [3.264, 4.796, 5.566], [10.951, 7.341, 1.124], [6.347, 8.897, 5.11], [4.758, 0.633, 7.093], [9.125, 4.35, 5.816], [5.833, 7.862, 2.357], [7.357, 10.733, 9.884], [3.585, 6.861, 9.124], [0.731, 9.704, 2.791], [8.737, 1.257, 5.97], [7.488, 0.159, 4.161], [4.432, 4.151, 8.381], [2.171, 10.305, 7.386], [4.467, 5.299, 1.675], [5.017, 10.403, 2.685], [0.614, 7.476, 4.412], [3.013, 8.23, 1.564], [10.29, 6.389, 7.442], [7.2, 10.044, 1.257], [6.87, 3.043, 4.374], [10.875, 0.902, 0.879], [4.775, 1.04, 4.679], [7.08, 5.425, 7.615], [6.188, 5.538, 10.075], [2.713, 0.33, 1.697], [1.894, 9.448, 10.306], [9.56, 5.86, 9.932], [7.203, 0.143, 7.389], [6.047, 1.895, 2.03], [3.822, 2.613, 0.776], [1.666, 4.602, 7.882], [7.507, 4.846, 1.619], [2.029, 5.417, 2.739], [1.25, 2.906, 2.067], [3.698, 3.354, 3.487], [8.001, 7.375, 0.792], [5.506, 7.942, 10.848], [0.166, 3.542, 9.558], [2.078, 7.423, 6.896], [2.289, 1.312, 4.123], [8.861, 9.039, 3.589], [5.978, 5.718, 4.665], [1.764, 1.075, 9.622], [0.687, 3.712, 4.751], [4.796, 10.842, 10.848], [2.881, 9.74, 4.772]], "Sn": [[0.184, 7.715, 6.317], [10.037, 2.651, 5.305], [0.927, 0.749, 2.608], [9.735, 2.631, 10.631], [0.286, 10.755, 10.313], [5.692, 10.956, 8.685], [7.187, 4.505, 5.792], [7.68, 3.048, 2.55], [0.341, 5.508, 9.076], [9.348, 5.936, 0.919], [3.381, 5.554, 7.45], [6.84, 9.459, 3.26], [6.623, 0.908, 0.37], [8.087, 9.011, 10.628], [4.704, 9.228, 1.129], [2.708, 4.141, 1.222], [5.588, 7.249, 8.905], [6.331, 3.752, 8.825], [9.308, 10.527, 4.906]], "Zn": [[8.554, 6.446, 8.33], [10.311, 7.985, 2.943], [3.167, 1.041, 10.893], [8.69, 1.331, 8.019]], "Zr": [[4.067, 5.36, 3.753], [0.109, 4.429, 2.928], [1.333, 2.466, 8.178], [2.628, 8.722, 8.443], [2.195, 8.489, 3.559], [6.118, 6.245, 1.005], [3.142, 0.332, 5.913], [6.476, 1.2, 5.766], [1.63, 7.445, 0.216], [4.112, 1.387, 2.78]]}}, "structure_relaxed_by_dft": {"cubic_cell_side_angstrom": 10.999, "positions_angstrom": {"Ga": [[2.434, 3.135, 4.948], [5.345, 7.472, 5.287]], "O": [[1.809, 5.378, 10.898], [10.149, 4.095, 0.989], [9.498, 3.077, 3.343], [5.814, 1.851, 9.681], [4.903, 6.891, 6.972], [1.015, 7.374, 9.279], [9.759, 5.977, 2.891], [7.476, 7.992, 8.92], [8.249, 3.019, 9.209], [10.838, 2.135, 7.041], [10.619, 0.855, 4.205], [8.276, 1.982, 0.887], [3.77, 7.264, 4.278], [2.563, 2.234, 6.574], [10.049, 1.018, 9.374], [10.002, 9.256, 10.35], [10.153, 9.376, 6.292], [6.522, 2.927, 6.906], [4.694, 9.179, 8.533], [3.271, 4.788, 5.564], [10.946, 7.312, 1.126], [6.333, 8.92, 5.102], [4.751, 0.62, 7.081], [9.103, 4.36, 5.798], [5.818, 7.859, 2.362], [7.363, 10.726, 9.862], [3.578, 6.848, 9.127], [0.714, 9.687, 2.787], [8.717, 1.257, 5.964], [7.476, 0.184, 4.13], [4.426, 4.133, 8.37], [2.141, 10.291, 7.38], [4.463, 5.292, 1.679], [5.021, 10.402, 2.663], [0.608, 7.439, 4.399], [2.998, 8.209, 1.567], [10.275, 6.364, 7.414], [7.232, 10.047, 1.257], [6.84, 3.046, 4.368], [10.874, 0.91, 0.868], [4.757, 1.044, 4.667], [7.071, 5.416, 7.611], [6.174, 5.539, 10.069], [2.705, 0.317, 1.694], [1.91, 9.428, 10.3], [9.537, 5.844, 9.915], [7.193, 0.123, 7.368], [6.031, 1.905, 2.015], [3.81, 2.617, 0.778], [1.666, 4.59, 7.876], [7.492, 4.826, 1.61], [2.022, 5.431, 2.738], [1.245, 2.909, 2.076], [3.685, 3.357, 3.471], [7.996, 7.371, 0.792], [5.507, 7.945, 10.84], [0.166, 3.535, 9.549], [2.083, 7.413, 6.881], [2.276, 1.312, 4.119], [8.844, 9.029, 3.592], [5.982, 5.729, 4.654], [1.778, 1.068, 9.612], [0.678, 3.724, 4.753], [4.8, 10.827, 10.84], [2.89, 9.727, 4.749]], "Sn": [[0.19, 7.696, 6.303], [10.019, 2.656, 5.306], [0.918, 0.748, 2.61], [9.735, 2.611, 10.63], [0.307, 10.738, 10.3], [5.69, 10.937, 8.675], [7.168, 4.503, 5.788], [7.67, 3.037, 2.553], [0.329, 5.498, 9.058], [9.335, 5.924, 0.913], [3.379, 5.544, 7.449], [6.836, 9.46, 3.243], [6.626, 0.902, 0.371], [8.086, 9.004, 10.614], [4.669, 9.216, 1.127], [2.7, 4.14, 1.236], [5.582, 7.243, 8.897], [6.33, 3.745, 8.825], [9.29, 10.524, 4.902]], "Zn": [[8.543, 6.448, 8.313], [10.286, 7.978, 2.927], [3.178, 1.045, 10.875], [8.688, 1.299, 8.014]], "Zr": [[4.076, 5.356, 3.752], [0.105, 4.445, 2.932], [1.325, 2.459, 8.173], [2.628, 8.714, 8.432], [2.181, 8.466, 3.554], [6.117, 6.241, 1.015], [3.127, 0.329, 5.906], [6.459, 1.199, 5.757], [1.637, 7.414, 0.211], [4.107, 1.385, 2.771]]}}, "run_times": ["r²SCAN response to a field in our DFT code, 4 runs (98 to 100 atoms): 26 to 35 s each on one H100."]}